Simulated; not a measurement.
{"formula": "Lu2O3", "space_group": "Ia-3", "property": "the elastic constants, and the bulk, shear and Young's moduli", "method": {"name": "small strains, starting from the crystal as relaxed in rVV10", "program": "VASP 6.6.1", "run_in": "rVV10", "as_run": ["VASP strained the relaxed crystal, in rVV10."], "in_general": "The cell is strained slightly along each independent direction, its atoms are relaxed, and the elastic constants are read from the stresses, in the ground state's own method and magnetic order. The moduli are Hill's means for a dense polycrystal at 0 K. They say how a perfect crystal gives at first, and nothing of when it yields or breaks. Our DFT code, VASP or ABINIT gives the forces and stresses, and our own scripts fit the constants to them. Outside our DFT code they also relax the atoms, and they correct VASP's stress for its cutoff."}, "notes": ["VASP strained the relaxed crystal, in rVV10."], "structure": {"cell": {"a": 10.492}, "sites": [["Lu", "8a", 0, 0, 0], ["Lu", "24d", 0.2824, 0, 0.25], ["O", "48e", 0.0975, 0.142, 0.6296]], "relaxed_in": "rVV10", "starting_structure": "a published one from the Crystallography Open Database, whose coordinates are uncertain"}, "values": {"bulk_modulus_in_GPa": 152, "shear_modulus_in_GPa": 68, "Young's_modulus_in_GPa": 179}, "notes_on_the_results": {"notes": ["Elastic constants in GPa (atoms relaxed under strains of about 1%): C₁₁ = 229, C₁₂ = 114, C₄₄ = 76.9.", "A polycrystal, by Hill's mean: bulk modulus 152 GPa, shear modulus 68.4 GPa, Young's modulus 179 GPa, Poisson's ratio 0.30."]}, "run_times": {"this_calculation": ["The learned potential PET-OMat, finite-difference Hessian to precondition DFT's relaxation, 3 runs (40 atoms): 10 to 14 s each on 4 vCPUs (Intel Xeon), summing to 36 s.", "VASP, rVV10 relaxation in a fixed cell for the elastic constants, 3 runs (40 atoms, 32 k-points): from 11 min (2 steps) to 86 min (4 steps) on 32 vCPUs, summing to 2.2 h.", "Together these used 71 vCPU-hours."]}}